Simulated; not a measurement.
{"formula": "CdGaON", "space_group": "Pca2_1", "property": "point defect", "of": {"defect": "Si on Ga's site"}, "method": {"name": "DD-RSH-CAM supercell at one k-point, with the atoms held where r²SCAN left them after a search in PBEsol, and corrected for its size", "program": "VASP 6.6.1, with our DFT code for the band gap and the permittivities, and pydefect 0.10.1 for the correction", "known_error": "Seventeen donors' levels were 0.19 eV from measured ones on average, but the six deeper than 0.1 eV were 0.4 off and the worst 1.7."}, "notes": ["Charges from +1 to −1 were calculated, in a supercell of 64 atoms whose images lie 10.5 Å apart. There, at one mean-value k-point, away from Γ, VASP relaxed ten defect structures with PBEsol, and then, with r²SCAN, the best at each charge that the defect held. A relaxation stops, often at its first step in the second functional, once it is predicted to gain under 4 meV more in the first or 8 meV in the second, and that gain is counted. One that runs out of steps may have up to 50 meV left. The size correction (after Kumagai and Oba) uses a static permittivity of 10.1 to 12.8 by axis.", "Only the nearest neighbours are listed, so longer bonds may be left out.", "The remaining notes are on the crystal's structure and ground state.", "The gap of an oxide of Zn, Cd, In or tetravalent Sn in r²SCAN is often half the real one."], "caution": "Some of these results are doubtful; see the notes after them.", "values": {"host_band_gap_eV": 2.08, "stable_charges": [1, 0], "transition_levels": [{"charges": "+1/0", "above_valence_band_eV": 2.06, "below_conduction_band_eV": 0.02, "kind": "shallow donor"}]}, "structure": {"cell": {"a": 5.803, "b": 6.92, "c": 5.347}, "sites": [["Cd", "4a", 0.0711, 0.1448, 0], ["Ga", "4a", 0.0909, 0.6051, 0.0097], ["O", "4a", 0.0479, 0.1516, 0.4268], ["N", "4a", 0.1042, 0.5937, 0.3694]], "relaxed_in": "r²SCAN", "starting_structure": "a calculated one from the Open Quantum Materials Database"}, "ground_state": {"method": "r²SCAN", "program": "our DFT code", "energy_above_hull_meV_per_atom": 51, "magnetic_order": "none"}, "notes_on_the_results": {"notes": ["VASP then ran DD-RSH-CAM on two of the defect's structures and on the perfect cell, with the atoms held. Those are the states that were stable in r²SCAN or might become so, and the hybrid hasn't tested any other charge. The valence-band top is the perfect cell's highest level, moved by r²SCAN's step from its k-point to the true top, and the gap of 2.1 eV is DD-RSH-CAM's by our DFT code. DD-RSH-CAM's share of exact exchange falls from 100% at short range to 18% at long range, which is the inverse of the crystal's electronic permittivity, and is half way between at 0.4 Å.", "As the Fermi level rises through the gap, the defect's charge goes from +1 to 0. (+1/0) is shallow: no deeper state of its electron was found, and a hydrogen-like model with a calculated band mass of 0.16 free-electron masses binds it by roughly 0.017 eV. No negative state was found to be stable in the gap.", "Counting from the valence-band top, the study from r²SCAN's energies, in HSE06's gap of 1.7 eV, has (+1/0) shallow, about 0.017 eV from the conduction-band bottom by a hydrogen-like model.", "At a charge of +1, it has 1 O at 1.69 Å and 3 N at 1.76 Å, where Ga had 1 O at 1.92 Å and 3 N at 1.93 Å.", "In DD-RSH-CAM some of the charge is in a band at a charge of 0, so that state is left out.", "At a charge of −1 the extra electrons spread widely from each of the search's usual starting structures that settled in PBEsol, whose conduction band lies too low. So four distorted starting structures were relaxed again at a k-point where that band lies 0.99 eV higher. None gave a settled structure with those electrons localised in the gap. A DX centre isn't ruled out.", "These further numbers aren't settled. A state at a charge of 0 isn't counted, since some of the charge is in a band. If it is counted, then by DD-RSH-CAM's own states, at +1 and 0, (+1/0) lies 0.51 eV inside the conduction band. The energy of so spread an electron depends on the cell. At its one k-point, the perfect crystal's lowest empty level lies 1.08 eV above the conduction-band bottom, and the electron gains up to 0.33 eV by exchange with itself.", "A shallow level's depth isn't the hybrid's own, since the model takes its mass and permittivity from the study in r²SCAN. In our tests on nine oxides of Zn, Cd or main-group metals, DD-RSH-CAM's gap was always wider than the measured one, by 0.7 eV on average. So this gap may be too wide, and levels may lie nearer one edge or both than is given."]}, "run_times": {"this_property": ["Our DFT code, r²SCAN DFPT permittivity and Born charges with their ground state (16 atoms, 120 k-points, 1,188-point k-mesh for the density and further k-points of its own for the field's response): 6.1 min on 16 vCPUs (AMD EPYC).", "Our DFT code, RPA@r²SCAN dielectric matrix at one q-point with its ground state (16 atoms, 2 k-points, 896 empty bands, 150 eV screening cutoff): 16 s on 16 vCPUs (AMD EPYC).", "Our DFT code, DD-RSH-CAM single point (16 atoms, 90 k-points): 1.7 min on 16 vCPUs (AMD EPYC).", "Our DFT code, r²SCAN single point (16 atoms, 48 k-points): 13 s on 4 vCPUs (Intel Xeon 6975P-C).", "Our DFT code, HSE06 single point (16 atoms, 90 k-points): 99 s on 16 vCPUs (AMD EPYC).", "Our DFT code, r²SCAN single point with band energies (16 atoms, 108 k-points, bands at 4 k-points): 3 s on one H100 GPU.", "Our DFT code, r²SCAN DFPT Γ-point phonons, permittivity and Born charges with their ground state (16 atoms, 120 k-points, 1,188-point k-mesh for the density and further k-points of its own for the field's response): 8.2 min on 16 vCPUs (AMD EPYC).", "pydefect, finite-size charge corrections, 10 runs: 2 to 3 s each on 4 vCPUs, summing to 29 s.", "Its runs, timed or not, include those on the perfect crystal, and the semilocal search for the defect's structures."]}}